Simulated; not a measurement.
{"fragment": "Ir", "formula": "Ir", "face": "IrAl(110)", "about": "Part of a network of reactions for the thermal atomic layer deposition of IrAl on itself. The slab was cut from the crystal at rev-vdW-DF2's lattice (a = 3.006 Å), and is 6.5 Å thick, with its lowest 50% of atoms held and Al and Ir outermost. In rev-vdW-DF2 it had the lowest surface energy, by only 1 to 3%, of 8 endings of 5 low-index faces that aren't polar, each in its smallest cell, at chemical potentials midway between those of the film's equilibria with its two neighbouring solids. In rev-vdW-DF2's tests of this slab with Cl, CO and an adatom, a finer k-mesh than the energies' moved an energy of adsorption by up to 0.04 eV (2.2%), a wider cell (where the site was the same) by 0.02 eV (1.0%), and more held layers by 0.08 eV (4.1%), where the percentages are of those energies' mean size.", "method": "Plane-wave PAW DFT. rev-vdW-DF2 made the structures and vibrations, from starts that learned potentials proposed, and r²SCAN+rVV10, optB88-vdW and RPBE are single points on those structures. optB88-vdW is close kin to rev-vdW-DF2, so their agreement shows little, and RPBE has no dispersion, so it binds large fragments too weakly. A star marks what is adsorbed. Each fragment is alone in its cell on a clean face, where a film that grows is crowded and rough. Energies are electronic, with no zero-point energy unless they say so. The slab is Al32Ir32, with its lowest 32 atoms held, in a cell of 1.02 nm² by 20 Å, with a dipole correction. Its k-mesh is 2×2 shifted for structures and 3×3 for energies, which are extrapolated from a Gaussian smearing of 0.2 eV. Each energy had a search for lower electronic states. rev-vdW-DF2's also tested for a magnet, and the other methods have spin only where it found one. Free molecules and solids were relaxed in rev-vdW-DF2 too, in cells and meshes of their own, and each method has one cutoff for them and the slab. Atoms count as bonded within 1.22 times the sum of their covalent radii plus 0.1 Å, and hollows of different stacking aren't told apart. Wavenumbers are with the slab held still, so by the reduced mass the stretch of a bond to one of its atoms is too low, by up to about half where that atom is much the lighter.", "search": "The learned potential PET-MAD relaxed 32 starts, which were made by docking it at random sites. Another learned potential relaxed 48 more starts. DFT relaxed 2 of the proposed structures.", "known_errors": ["Against 9 binding energies of H, O and small molecules on Ru, Rh and Ir, derived from measurements, the mean absolute error was 0.33 eV (29% of the mean size) in rev-vdW-DF2, 0.49 (43%) in r²SCAN+rVV10, 0.33 (29%) in optB88-vdW and 0.29 (25%) in RPBE. In rev-vdW-DF2, all of them were too strong. RPBE's error is mostly that of NH₃ and two alkanes, which it binds too weakly or not at all. In rev-vdW-DF2, 7 differences between them of over 0.2 eV (0.61 on average) were 25% off, and 100% had the right sign. So rev-vdW-DF2 missed our pass mark (0.2 eV and 25%, with differences under 50% off and 85% right in sign). Trends between faces are barely tested. No measured case had a halogen, a precursor or a large ligand, or was on Mo or a compound.", "A random 75 early fragments were searched again, about three times as hard and from another seed. In rev-vdW-DF2 that found a state over 0.1 eV lower (3% of a mean formation energy) in 6 of them, by at most 0.8 eV. The larger ones among them had had about 50 to 65 starts on PET-MAD, where later ones have 112."], "formation_energy_eV": {"reaction": "Ir(solid) → Ir*", "rev-vdW-DF2": 1.71, "r²SCAN+rVV10": 1.82, "optB88-vdW": 1.55, "RPBE": 1.53, "range": "0.29 eV, 18% of their mean size (0.27 eV without RPBE)", "signs": "agree"}, "in_rev-vdW-DF2": {"bonded": "Ir to 2 Al and 2 Ir", "bonds_to_the_slab_Å": {"Ir1–Al(s)": [2.33, 2.33], "Ir1–Ir(s)": [2.66, 2.67]}, "bader_charge_e": -1.11, "work_function_eV": {"clean": 5.22, "with_it": 5.06}, "d_band_centre_of_the_bonded_atoms_when_clean_eV": -1.69, "largest_move_of_a_slab_atom_Å": 0.27, "wavenumbers_cm-1": "71 124 146", "poses_and_their_eV_above_it_on_the_structures_mesh": [["Ir to 2 Al and 2 Ir", 0.0], ["Ir to 2 Al and 2 Ir", 0.48]], "structure_Å": "Ir1 0.00 0.00 1.46; Al(s) 1.02 1.45 -0.06; Al(s) -1.03 -1.44 -0.06; Ir(s) 1.71 -1.21 -0.18; Ir(s) -1.72 1.21 -0.18"}, "run_times": ["a search for a fragment's poses with the learned potential PET-MAD (65 atoms): 38 s on 16 vCPUs (AMD EPYC).", "relaxations with a learned potential, and not DFT (65 atoms): 4 s on one shared H100.", "rev-vdW-DF2 relaxation of a slab, 3 runs (64 to 65 atoms): 18 to 81 s each on 16 vCPUs (AMD EPYC, Intel Xeon).", "rev-vdW-DF2 single point on a slab, with a search for lower electronic states, 3 runs (64 to 65 atoms): 11 to 136 s each on 16 vCPUs (AMD EPYC).", "r²SCAN+rVV10 single point on a slab, with a search for lower electronic states, 2 runs (64 to 65 atoms): 68 to 96 s each on 16 vCPUs (AMD EPYC, Intel Xeon).", "optB88-vdW single point on a slab, with a search for lower electronic states, 2 runs (64 to 65 atoms): 19 to 34 s each on 16 vCPUs (AMD EPYC).", "RPBE single point on a slab, with a search for lower electronic states, 2 runs (64 to 65 atoms): 17 to 54 s each on 16 vCPUs (AMD EPYC, Intel Xeon).", "rev-vdW-DF2 force constants of an adsorbate by finite differences in the DFT code (65 atoms): 172 s on 16 vCPUs (AMD EPYC)."]}